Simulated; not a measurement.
{"conductor": "Al (fcc)", "boundary": "Σ17 (223)[1-10] symmetric tilt boundary", "disorientation_deg": 61.9, "series": ["The resistance of grain boundaries in Al (fcc): symmetric tilt about [1-10]", "The resistance of the Σ17 (223)[1-10] symmetric tilt boundary in cubic conductors"], "method": "Landauer transmission at zero bias between two semi-infinite perfect crystals, from plane-wave PAW DFT in our DFT code, in r²SCAN, PBEsol and LAK (the meta-GGA of Lebeda, Aschebrock and Kümmel), all on one structure. The junction's potential comes from a slab of 102 atoms, with about 15 Å or more of each crystal, k-points that span 38 Å or more, a Gaussian smearing of 0.1 eV and no search for lower electronic states. Each crystal's potential comes from a bulk run of its own. The plane waves fade out smoothly around 300 eV in r²SCAN, 300 eV in PBEsol and 570 eV in LAK. The conductance per area, G, is averaged over the electrons' energies at 300 K, with the atoms at rest, and is summed over 687 inequivalent k-points in r²SCAN, which the program refined. With G₁ and G₂ the perfect crystals' ballistic conductances, the specific resistance is 1/G − (1/G₁ + 1/G₂)/2, a formula that takes the arriving electrons' directions to be randomised. 1 fΩ m² is 10⁻¹⁵ Ω m². In r²SCAN, PBEsol and LAK we left out the program's second self-consistent run, at 300 K and on refined k-points.", "structure_found_by": "The clean boundary is flat, ordered and at 0 K. 2,380 trials on interatomic potentials, ranked by the learned potential PET-MAD, proposed its forms. r²SCAN relaxed the best in a periodic bicrystal, whose boundaries are about 13 Å apart, and this is the lowest that ended soundly, or the simplest that ties with it. It was then set between two perfect crystals at r²SCAN's lattice, which were held at the offset of that bicrystal's grains, and r²SCAN relaxed the 20 Å between them again, in a slab with about 7 Å or more of each.", "tests": "On 15 ordered grain boundaries in 11 conductors, 25 Å of each crystal in the slab changed the resistance by at most 0.5%. Relaxing a region about 10 Å thicker around each of those boundaries changed its resistance by at most 2%. As a second code, SIESTA with TBtrans repeated 200 of our smaller ordered boundaries in PBEsol, on the same structures and by the same formula. Of those, 95 had a guest, and 183 were drawn at random. It gave no result on 2 more. Our DFT code's whole resistance differed from SIESTA's by a median 1.3%, and by at most 20%.", "lab_check": "This method missed its lab check. As a share of what measured polycrystals show for each boundary crossed, which is itself uncertain by up to twofold, the median resistance of clean coincidence boundaries was about 90% in Al, 20% in Cu and 20% in Ni. Against less certain measurements it was about 50% in Au and 80% in Mo. Aluminium's coherent twin resisted 9 times as much as in its one measurement, in each of two programs. Earlier studies by this method missed too, as real boundaries in bulk metals resisted more than the calculated ones.", "results": {"r²SCAN": {"specific_resistance_fOhm_m2": 0.355, "conductance_per_fOhm_m2": 0.9354, "perfect_crystal's_ballistic_conductance_per_fOhm_m2": 1.4, "percent_of_channels_reflected": 33.2, "program's_estimate_of_the_k_sum's_error_in_the_conductance_percent": 0.7}, "PBEsol": {"specific_resistance_fOhm_m2": 0.299, "conductance_per_fOhm_m2": 1.025, "perfect_crystal's_ballistic_conductance_per_fOhm_m2": 1.48, "percent_of_channels_reflected": 30.7, "program's_estimate_of_the_k_sum's_error_in_the_conductance_percent": 0.7}, "LAK": {"specific_resistance_fOhm_m2": 0.371, "conductance_per_fOhm_m2": 0.9092, "perfect_crystal's_ballistic_conductance_per_fOhm_m2": 1.37, "percent_of_channels_reflected": 33.7, "program's_estimate_of_the_k_sum's_error_in_the_conductance_percent": 0.7}}, "range_across_methods_as_percent_of_their_mean": 21.1, "resistivity_that_one_such_boundary_across_a_line_every_10_nm_would_add_uOhm_cm": {"r²SCAN": 3.55, "PBEsol": 2.99, "LAK": 3.71}, "copper_calculated_likewise": {"boundary": "Σ17 (223)[1-10] symmetric tilt boundary", "specific_resistance_fOhm_m2": {"r²SCAN": 0.138, "PBEsol": 0.138, "LAK": 0.142}, "this_boundary's_over_that": {"r²SCAN": 2.6, "PBEsol": 2.2, "LAK": 2.6}}, "the_boundary": {"about": "In r²SCAN, for the clean boundary in the periodic bicrystal. A bond joins atoms within 3.41 Å. An atom is disturbed if its neighbours lie, as a root mean square, over a tenth of the shortest bond from their places in either grain.", "lattice_constants_A": [3.995, 3.995, 3.995], "energy_J_m2": 0.526, "excess_volume_A3_per_A2": 0.35, "repeat's_area_A2": 32.9, "the_boundary's_plane_is": "a glide plane", "disturbed_atoms_per_nm2": 30.4, "net_bonds_missing_per_nm2": 12.2, "shortest_distances_A": {"bicrystal": {"Al–Al": 2.71}, "bulk": {"Al–Al": 2.82}}}, "its_electrons": {"method": "r²SCAN", "percent_reflected_at_0.15_eV_below_the_Fermi_level_at_it_and_0.15_eV_above": [32, 33, 33]}, "structure": {"repeat_in_the_plane_A": [[2.8246, 0.0, 0.0], [0.0, 11.6463, 0.0]], "lower_crystal": {"fills_the_heights_below_A": 3.565, "vectors_A": [[-2.8246, 0.0, 0.0], [0.0, -11.6463, 0.0], [1.4123, -2.3978, 0.4844]], "atoms_A": [["Al", 0.706, 8.735, 6.714]]}, "atoms_between_A": [["Al", 0.706, 11.481, 3.812], ["Al", 2.118, 9.09, 4.3], ["Al", 0.706, 6.697, 4.781], ["Al", 2.118, 4.294, 5.274], ["Al", 0.706, 1.903, 5.742], ["Al", 2.118, 11.151, 6.243], ["Al", 0.706, 8.754, 6.735], ["Al", 2.118, 6.357, 7.204], ["Al", 0.706, 3.958, 7.713], ["Al", 2.118, 1.569, 8.155], ["Al", 0.706, 10.812, 8.674], ["Al", 2.118, 8.412, 9.155], ["Al", 0.706, 6.024, 9.607], ["Al", 2.118, 3.601, 10.165], ["Al", 0.706, 1.251, 10.552], ["Al", 2.118, 10.454, 11.13], ["Al", 0.706, 8.138, 11.623], ["Al", 2.118, 5.656, 11.966], ["Al", 2.118, 0.931, 12.857], ["Al", 0.706, 3.385, 12.833], ["Al", 2.118, 9.208, 14.022], ["Al", 0.706, 6.754, 13.998], ["Al", 0.706, 11.479, 14.89], ["Al", 2.118, 2.315, 15.232], ["Al", 0.706, 4.631, 15.725], ["Al", 2.118, 7.074, 16.303], ["Al", 0.706, 9.424, 16.69], ["Al", 2.118, 0.201, 17.249], ["Al", 0.706, 2.589, 17.7], ["Al", 2.118, 4.989, 18.181], ["Al", 0.706, 7.392, 18.7], ["Al", 2.118, 9.782, 19.142], ["Al", 0.706, 0.533, 19.651], ["Al", 2.118, 2.93, 20.12], ["Al", 0.706, 5.327, 20.612], ["Al", 2.118, 7.726, 21.113], ["Al", 0.706, 10.117, 21.582], ["Al", 2.118, 0.874, 22.075], ["Al", 0.706, 3.266, 22.555], ["Al", 2.118, 5.658, 23.043]], "upper_crystal": {"fills_the_heights_above_A": 23.29, "vectors_A": [[2.8246, 0.0, 0.0], [0.0, 11.6463, 0.0], [-1.4123, 2.3978, 0.4844]], "atoms_A": [["Al", 2.118, 2.912, 20.141]]}}, "run_times": ["r²SCAN relaxation between two leads, in our DFT code (68 atoms): 24 s on 32 vCPUs (Intel Xeon).", "r²SCAN transmission in our DFT code (102 atoms): 49 s on one H100.", "PBEsol transmission in our DFT code (102 atoms): 41 s on one H100.", "LAK transmission in our DFT code (102 atoms): 44 s on one H100."]}